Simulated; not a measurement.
{"formula": "CdIn4P4Se", "space_group": "R3m", "property": "point defect", "of": {"defect": "Li on Cd's site"}, "method": {"name": "DD-RSH-CAM supercell at one k-point, with the atoms held where r²SCAN+rVV10 left them after a search in PBEsol, and corrected for its size", "program": "VASP 6.6.1, with our DFT code for the band gap and the permittivities, and pydefect 0.10.1 for the correction", "known_error": "Four deep acceptors' levels were 0.4 to 1.2 eV deeper than measured."}, "notes": ["Charges from +1 to −1 were calculated, in a supercell of 70 atoms whose images lie 11.1 Å apart. There, at one mean-value k-point, away from Γ, VASP relaxed eight defect structures with PBEsol, and then, with r²SCAN+rVV10, the best at each charge that the defect held. A relaxation stops, often at its first step in the second functional, once it is predicted to gain under 4 meV more in the first or 8 meV in the second, and that gain is counted. One that runs out of steps may have up to 50 meV left. The size correction (after Kumagai and Oba) uses a static permittivity of 12.1 to 12.2 by axis.", "Only the nearest neighbours are listed, so longer bonds may be left out."], "caution": "Some of these results are doubtful; see the notes after them.", "values": {"host_band_gap_eV": 1.34, "stable_charges": [0, -1], "transition_levels": [{"charges": "0/-1", "above_valence_band_eV": null, "below_conduction_band_eV": null}]}, "structure": {"cell": {"a": 4.178, "c": 51.618}, "sites": [["Cd", "3a", 0, 0, 0], ["In", "3a", 0, 0, 0.1957], ["In", "3a", 0, 0, 0.3977], ["In", "3a", 0, 0, 0.5945], ["In", "3a", 0, 0, 0.7967], ["P", "3a", 0, 0, 0.0484], ["P", "3a", 0, 0, 0.2455], ["P", "3a", 0, 0, 0.4475], ["P", "3a", 0, 0, 0.8464], ["Se", "3a", 0, 0, 0.645]], "relaxed_in": "r²SCAN+rVV10", "starting_structure": "a calculated one, made by putting other elements into a structure from the Materials Project or the Crystallography Open Database and relaxing it with the learned potential PET-OMat"}, "ground_state": {"method": "r²SCAN+rVV10", "program": "our DFT code", "energy_above_hull_meV_per_atom": 11, "magnetic_order": "none"}, "notes_on_the_results": {"notes": ["VASP then ran DD-RSH-CAM on three of the defect's structures and on the perfect cell, with the atoms held. Those are the states that were stable in r²SCAN or might become so, and the hybrid hasn't tested any other charge. The valence-band top is the perfect cell's highest level, moved by r²SCAN's step from its k-point to the true top, and the gap of 1.3 eV is DD-RSH-CAM's by our DFT code. DD-RSH-CAM's share of exact exchange falls from 100% at short range to 11% at long range, which is the inverse of the crystal's electronic permittivity, and is half way between at 0.4 Å.", "A carrier is widely spread in the hybrid. In so small a cell its exchange with itself and the size correction then make its level too deep, so that isn't settled. In our tests such acceptors came out 0.15 to 0.35 eV deeper than measured.", "As the Fermi level rises through the gap, the defect's charge goes from 0 to −1. (0/−1) isn't settled, and came out 0.25 eV above the valence-band top and 1.08 eV below the conduction-band bottom. No positive state was found to be stable in the gap (though the crossing (+1/0) lies only 0.08 eV inside the valence band).", "Counting from the valence-band top, the study from r²SCAN+rVV10's energies, in HSE06's gap of 1.2 eV, has (0/−1) shallow, about 0.056 eV from the valence-band top by a hydrogen-like model.", "At a charge of −1, it has 1 P at 2.44 Å and 3 Se at 2.49 Å, where Cd had 1 P at 2.50 Å and 3 Se at 2.66 Å. At a charge of 0, with one unpaired electron and 67% of the atoms' spin on seven P, it has 1 P at 2.47 Å and 3 Se at 2.48 Å, where Cd had 1 P at 2.50 Å and 3 Se at 2.66 Å.", "At a charge of 0 a carrier has a wide orbital, which in so small a cell gains up to 0.16 eV too much by exchange with itself, so it may be bound that much less.", "The remaining notes are on the crystal's structure and ground state.", "At its size, the gap in r²SCAN+rVV10 is typically 20 to 40% too narrow, by our tests, and can be under half the real one."]}, "run_times": {"this_property": ["Our DFT code, r²SCAN DFPT permittivity and Born charges with their ground state (10 atoms, 121 k-points, 484-point k-mesh for the density and further k-points of its own for the field's response): 80 s on 16 vCPUs (AMD EPYC).", "Our DFT code, RPA@r²SCAN dielectric matrix at one q-point with its ground state (10 atoms, 4 k-points, 1,085 empty bands, 150 eV screening cutoff): 25 s on 16 vCPUs (AMD EPYC).", "Our DFT code, DD-RSH-CAM single point (10 atoms, 100 k-points): 2.7 min on 16 vCPUs (AMD EPYC).", "Our DFT code, DD-RSH-CAM's screened stand-in single point with band energies (10 atoms, 100 k-points, bands at 1 k-point): 94 s on 16 vCPUs (AMD EPYC).", "Our DFT code, r²SCAN single point, 2 runs (10 atoms): 10 s (49 k-points) and 15 s (196 k-points) on 4 vCPUs.", "Our DFT code, r²SCAN single point with band energies, 2 runs (10 atoms, 121 k-points): 14 s (bands at 3 k-points) and 24 s (bands at 72 k-points) on 4 vCPUs (AMD EPYC).", "Our DFT code, HSE06 single point with band energies (10 atoms, 100 k-points, bands at 1 k-point): 2.1 min on 16 vCPUs (AMD EPYC).", "Our DFT code, r²SCAN single point with band energies (10 atoms, 100 k-points, bands at 4 k-points): 13 s on 4 vCPUs (AMD EPYC).", "Our DFT code, r²SCAN DFPT Γ-point phonons, permittivity and Born charges with their ground state (10 atoms, 121 k-points, 484-point k-mesh for the density and further k-points of its own for the field's response): 2.1 min on 16 vCPUs (AMD EPYC).", "pydefect, finite-size charge corrections, 11 runs: 3 to 4 s each on 4 vCPUs (AMD EPYC), summing to 34 s.", "Its runs, timed or not, include those on the perfect crystal, and the semilocal search for the defect's structures."]}}